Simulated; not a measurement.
{"property": "migration barrier, by several methods", "host": "AlN", "host_structure": "wurtzite", "defect": "interstitial Br", "charge": -1, "unpaired_electrons": 0, "definition": "The highest point of the lowest path that was found on which the guest can travel without end in at least one direction, counted from the defect's lowest form (a form is a relaxed local minimum), at a fixed charge and spin. As for diffusion in equilibrium, the path needn't pass through that form, though a guest that starts there has to get out of it first. The guest may take a host atom's site while that atom stays beside it (within 3.3 Å for the lowest form, unless the path has a lower one, and about 4.7 Å on the way, or 0.3 Å more in the larger cell). It leaves out the energy to form the defect, and any trapping at others. That path is r²SCAN's, for travel within the (0 0 1) plane. A rough first look in r²SCAN tried the charges +1 and −1. This one was taken as the lowest of those over part of the gap. It needn't be the stable one at a given Fermi level.", "in_every_method": "The structures are r²SCAN's, in fixed supercells on the host's r²SCAN lattice, and the other methods' values are at those. A method shares the doubts of those that it builds on. There is no zero-point, thermal or spin–orbit term, and the two functionals have no added dispersion term. The values are for supercells with no spin polarisation, and a state with opposite moments on two parts of the defect can be lower. A charged cell has a uniform background, and no correction, which would nearly cancel in a barrier.", "check_against_measurements": "Only the two functionals were set against measurements of anything like this defect. The search can miss a lower form or path, which no later method would mend, and a measured barrier can include trapping or be along a harder direction.", "methods": [{"method": "r²SCAN", "program": "dft", "how": "Plane-wave PAW DFT, on the host's r²SCAN lattice, with the supercell fixed and all atoms free. Forms were relaxed from many starts and joined by climbing-image elastic bands, in r²SCAN at 420 eV, in 96 sites with one mean-value k-point. The search then went on from its low forms and hops in 300 sites with the Γ point. In all it took 102 relaxations and 71 bands in r²SCAN. r²SCAN's barrier is from single points on the deciding structures, at 520 eV with one mean-value k-point. Those runs were made earlier, and aren't among the times below.", "known_error": "It missed 10 loosely measured barriers of interstitials, most in nitrides, by 0.43 eV on average (at worst 1.15 too low).", "doubts": ["Some of these results are doubtful; see the notes after them."], "barrier_eV": 1.24, "notes_on_the_results": {"doubts": ["r²SCAN's barrier changed by +0.30 eV from the smaller supercell to the larger, so it may not be converged in the cell's size."]}}, {"method": "HSE06", "program": "dft", "how": "r²SCAN's value, plus the change from r²SCAN to HSE06 in self-consistent single points, in 96 sites at 520 eV with one mean-value k-point.", "known_error": "With its own structures it did about as well as r²SCAN on those.", "doubts": ["Some of these results are doubtful; see the notes after them."], "barrier_eV": 1.22, "notes_on_the_results": {"doubts": ["r²SCAN's value in the smaller cell, where this and the later corrections are taken, differs from the larger cell's by 0.31 eV."]}}, {"method": "RPA+ on r²SCAN's orbitals", "program": "dft", "how": "r²SCAN's value, plus the change from r²SCAN to exact exchange with random-phase correlation and a local short-range correction, evaluated once on r²SCAN's orbitals. That is for the whole cell of 96 sites at 500 eV, without the cores' correlation, at the one k-point (½, ½, 0).", "known_error": "It wasn't checked on this sort of defect, and was no nearer than r²SCAN to other guests' measured barriers. Another k-point moved its change by up to 0.24 eV in a test with a small gap, and by 0.03 or less in four others.", "barrier_eV": 1.38, "each_run_with_its_scf": ["7.8 minutes on 32 vCPUs, with 18 GiB", "9.0 minutes on 32 vCPUs, with 17 GiB"]}, {"method": "RPA+ on HSE06's orbitals", "program": "dft", "how": "HSE06's value, plus the change from HSE06 to exact exchange with random-phase correlation and a local short-range correction, evaluated once on HSE06's orbitals. That is for the whole cell of 96 sites at 500 eV, without the cores' correlation, at the one k-point (½, ½, 0).", "known_error": "It wasn't checked on this sort of defect, and was no nearer than r²SCAN to other guests' measured barriers. Other k-points moved its change by up to 0.05 eV in five hops in Si and Ge.", "barrier_eV": 1.37, "each_run_with_its_scf": ["9.0 minutes on 32 vCPUs, with 25 GiB", "9.2 minutes on 32 vCPUs, with 24 GiB"]}, {"method": "CCSD(T) embedded in RPA+", "program": "dft", "how": "The value in RPA+ on HSE06's orbitals, plus the change when coupled cluster with singles, doubles and perturbative triples replaces it for 64 electrons on and around 1 Br, 6 Al and 7 N, in the same cell and at the same k-point. It keeps about 8 to 11 virtual natural orbitals for each occupied one, with an MP2 correction for more. The rest of the crystal stays in RPA+.", "known_error": "It wasn't checked on this sort of defect, and was no nearer than r²SCAN to other guests' measured barriers. A larger region or more virtual orbitals moved it by up to 0.03 eV in five simple closed-shell hops.", "barrier_eV": 1.35, "each_run_with_its_scf_and_rpa": ["37.5 minutes on 32 vCPUs, with 40 GiB", "42.4 minutes on 32 vCPUs, with 40 GiB"]}], "warnings_in_those_runs": {"correlation_precision": "With these settings, the correlated method runs partly below double precision."}, "structures": {"about": "r²SCAN's places in the smaller cell, in Å, of the atoms near the change, at the minimum and then at the saddle, where like atoms are paired by nearness. The saddle needn't lie beside the minimum, so the arrows needn't show a single hop, and an atom's periodic image may be nearer to the guest than the place that is shown. A star marks CCSD(T)'s region.", "unit_cell_ang": [[3.107, 0.0, 0.0], [-1.553, 2.69, 0.0], [0.0, 0.0, 4.978]], "supercell_ang": [[0.0, 0.0, 9.957], [0.0, 10.762, 0.0], [-9.32, 5.381, 0.0]], "atoms": ["Br* 0.00 0.00 0.00 → -0.26 -0.99 -0.06", "Al* 0.00 0.01 -2.12 → -0.04 0.00 -2.03", "N* 0.00 0.00 2.27 → 0.00 0.12 2.07", "Al* -1.56 -0.90 1.80 → -1.59 -0.87 1.88", "Al* -1.56 -2.62 -0.98 → -1.53 -2.58 -1.44", "Al* 1.56 -0.90 1.80 → 1.54 -0.91 1.74", "Al* 0.00 1.81 1.80 → 0.00 1.89 1.78", "N* -1.69 -0.97 -1.88 → -1.80 -0.86 -2.09", "Al* 1.56 -2.62 -0.98 → 1.55 -2.64 -0.97", "N* 1.69 -0.97 -1.88 → 1.69 -0.92 -1.84", "N* -1.56 -2.64 0.98 → -1.59 -2.71 1.56", "N* 0.00 1.96 -1.88 → -0.01 1.84 -1.71", "N* 1.56 -2.64 0.98 → 1.60 -2.72 1.02", "N* 0.00 -3.56 -1.51 → 0.02 -3.61 -1.62", "Al 0.00 -3.56 1.52 → 0.02 -3.60 1.63", "Al -3.05 -0.03 -0.98 → -3.08 -0.02 -1.01", "N -3.07 -0.03 0.98 → -3.08 -0.02 0.97", "Al 3.06 -0.03 -0.98 → 3.07 -0.02 -0.98", "Al -1.50 2.67 -0.98 → -1.52 2.67 -0.95", "Al 1.50 2.67 -0.98 → 1.52 2.66 -0.95", "N 3.07 -0.03 0.98 → 3.04 -0.03 0.96", "N -1.51 2.68 0.98 → -1.52 2.69 0.96", "N 1.51 2.68 0.98 → 1.51 2.68 0.96"]}, "run_times": ["r²SCAN single point, in the DFT code, 2 runs (97 atoms): 8 s each on 16 vCPUs (AMD EPYC).", "HSE06 single point, in the DFT code, 2 runs (97 atoms): 34 to 40 s each on 16 vCPUs (AMD EPYC).", "RPA+ single point on r²SCAN's orbitals, in the DFT code, 2 runs (97 atoms): 472 to 543 s each on 32 vCPUs (AMD EPYC).", "RPA+ single point on HSE06's orbitals, in the DFT code, 2 runs (97 atoms): 543 to 554 s each on 32 vCPUs (AMD EPYC).", "CCSD(T) within RPA+ single point on HSE06's orbitals, in the DFT code, 2 runs (97 atoms): 2,251 to 2,546 s each on 32 vCPUs (AMD EPYC)."]}